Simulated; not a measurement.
{"formula": "Co(SO4)F", "space_group": "P-1", "property": "magnetic ordering temperature, exchange couplings and magnons", "method": {"name": "r²SCAN+U (U = 2.3 eV on Co) fit to collinear orders' energies, with a classical Monte Carlo", "program": "The DFT code and UppASD 6.0.2", "known_error": "On oxides and fluorides with a U it was mostly too low, and came within a quarter of the measured ordering temperature for 7 of 9 in our first test but only 1 of 11 in a second, where it gave 0.1 to 2 times the measured one, and it was far too high for a ferromagnetic iodide."}, "notes": ["These values belong to the calculated collinear order, which may well not be the real one, and another order would have others.", "The couplings are from the energies of collinear orders, with the relaxed crystal held. 27 runs were made, in cells of up to 28 atoms. The k-meshes have 32 to 72 points.", "The magnons are from linear spin-wave theory without anisotropy.", "The Curie–Weiss temperature is much rougher than an ordering temperature, and can have the wrong sign where couplings compete.", "A coupling's neighbours are the number of such pairs that an atom of its first site has, on average.", "With the same couplings, quantum spins S would have mean-field and Curie–Weiss temperatures (S + 1)/S times as large as these classical ones.", "With a U the couplings and magnons may still be too strong. Classical spins order too low, which can hide that in the temperature.", "An element's sites are numbered as they come in the structure.", "The remaining notes are on the crystal's structure and ground state.", "In our tests on oxides, the gap in r²SCAN with a U missed measured ones by 0.5 eV on average, and was about as often too wide as too narrow.", "r²SCAN+U can choose the wrong magnetic order, or give one to a crystal that really has none."], "caution": "The crystal's structure or ground state is in some doubt; see the notes after the results.", "structure": {"cell": {"a": 5.144, "b": 5.161, "c": 7.474, "alpha": 66.29, "beta": 67.67, "gamma": 81.61}, "sites": [["Co", "1a", 0, 0, 0], ["Co", "1g", 0, 0.5, 0.5], ["S", "2i", 0.3328, 0.0806, 0.2503], ["O", "2i", 0.2647, 0.2184, 0.4002], ["O", "2i", 0.1299, 0.1756, 0.1382], ["O", "2i", 0.3814, 0.8361, 0.9018], ["O", "2i", 0.3176, 0.7691, 0.3615], ["F", "2i", 0.0823, 0.3375, 0.749]], "relaxed_in": "r²SCAN+U (U = 2.3 eV on Co)", "starting_structure": "a calculated one from the Open Quantum Materials Database"}, "values": {"neel_temperature_K": 125, "mean_field_temperature_K": 237, "curie_weiss_temperature_K": -241, "model_keeps_the_order": true, "magnon_bandwidth_meV": 31, "fastest_magnon_speed_km_per_s": 15, "slowest_magnon_speed_km_per_s": 6.5, "mean_spins_with_what_they_induce_μB": {"Co2": 4.0, "Co1": 4.0}, "chief_couplings": [{"pair": "Co2–Co1", "distance_Å": 3.59, "neighbours": 2, "spins": "opposed", "J_meV": -25.0}, {"pair": "Co2–Co1", "distance_Å": 5.33, "neighbours": 2, "spins": "parallel", "J_meV": -0.21}, {"pair": "Co2–Co1", "distance_Å": 5.35, "neighbours": 2, "spins": "parallel", "J_meV": 0.41}, {"pair": "Co2–Co1", "distance_Å": 6.03, "neighbours": 2, "spins": "opposed", "J_meV": -1.6}, {"pair": "Co2–Co2", "distance_Å": 5.14, "neighbours": 2, "spins": "opposed", "J_meV": 0.06}, {"pair": "Co2–Co2", "distance_Å": 5.16, "neighbours": 2, "spins": "opposed", "J_meV": -3.5}, {"pair": "Co2–Co2", "distance_Å": 6.73, "neighbours": 2, "spins": "parallel", "J_meV": 0.04}, {"pair": "Co2–Co2", "distance_Å": 7.18, "neighbours": 2, "spins": "parallel", "J_meV": -0.49}, {"pair": "Co1–Co1", "distance_Å": 5.14, "neighbours": 2, "spins": "opposed", "J_meV": -5.3}, {"pair": "Co1–Co1", "distance_Å": 5.16, "neighbours": 2, "spins": "opposed", "J_meV": 0.08}, {"pair": "Co1–Co1", "distance_Å": 7.18, "neighbours": 2, "spins": "parallel", "J_meV": -0.5}, {"pair": "Co1–Co1", "distance_Å": 7.29, "neighbours": 2, "spins": "parallel", "J_meV": -0.04}, {"pair": "Co1–Co1", "distance_Å": 7.47, "neighbours": 2, "spins": "opposed", "J_meV": 0.06}]}, "ground_state": {"method": "r²SCAN+U", "program": "dft", "energy_above_hull_meV_per_atom": 32, "magnetic_order": "antiferromagnetic", "kind_of_order_is_decided_in_this_method": false}, "notes_on_the_results": {"notes": ["They are fitted to E = −Σ J e·e over pairs of unit vectors, so a positive J favours parallel spins. There are 16 couplings, out to 7.5 Å, which take in those of longer bonds. Of the couplings, 3 are too small to tell from none, and taken as none. The fit has no separate term for 2 bonds within that reach. The fit misses the energies by 0.02 meV per spin, where those energies span 62 meV per spin.", "All of one atom's couplings add up to: Co2 +59.5, Co1 +62.8 meV. In such a sum each counts as positive where it favours this order. In the model, parallel spins lie 62 meV per spin above this order, with the structure held.", "In the model this order is stable against every small turn, so no spiral, canting or other order lies lower.", "The remaining notes are on the crystal's structure and ground state.", "The crystal's relaxation moved far from the starting structure.", "The crystal's structure is within 0.1 Å of space group C2/c."]}, "run_times": {"this_property": ["r²SCAN+U single point, 27 runs (spin-polarised): from 10 s to 34 s (both of those: 28 atoms, 36 k-points) on 16 vCPUs (AMD EPYC), summing to 7.8 min.", "UppASD, classical Heisenberg Monte Carlo temperature scan with the model's ground state and spin waves (4 spins and 34 couplings per cell, supercells of some thousands of spins): 25 s on 16 vCPUs (AMD EPYC).", "Together these used 2.2 vCPU-hours."]}}